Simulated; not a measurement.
{"material": "amorphous SiO₂/largely crystalline HfO₂ with an oxide layer of 75% Tl and 25% Lu", "family": "dipole layers between amorphous silica and largely crystalline hafnia", "design": {"dopant": "Tl", "codopant": "Lu", "share": 25}, "added_cations_1e14_per_cm2": {"Lu": 1.81, "Tl": 5.44}, "method": "Learned potentials made this structure. NEP89 quenched the two films, and PET-MAD relaxed them, and then, with every mass set to 25 u, melted the middle of the stack at 5000 K, held it at 3200 K for 4.5 ps, cooled it to 1400 K in 9 ps and then to 100 K, and relaxed it. r²SCAN at 500 eV (PAW, Γ point, dipole correction) then relaxed it for up to 12 steps, towards 0.12 eV/Å. Atoms tagged 0 stayed where the potentials put them, and those tagged 2 moved as one body. The undoped stacks' and crystalline oxides' values were calculated beforehand in the DFT code, with the same PAW files. A threshold shift is the vacuum step of a blank, which is the same stack with a layer of HfO₂, less this stack's.", "check_against_measurements": "This method missed its check: for six elements, differences between mean shifts were 0.32 V off, where 0.25 was allowed and predicting no change gives 0.44. That supports a large change's direction, and not its size. The other quantities are unchecked. No measured shift was compared for Lu. No measured shift was compared for Tl.", "limits": "There is no silicon channel, gate metal or fixed charge, and the layer was put at the interface by hand. The potentials have no explicit long-range electrostatics. PET-MAD's energies favour large dipoles more than r²SCAN's do, so it probably exaggerates differences between layers. The slab's free faces can set its gap. The melt's height is fixed by an assumed volume for each oxide, which the added thickness mostly repeats.", "note": "This is one small glass. Its step scatters from glass to glass by 0.6 to 1.2 V, depending on the layer, so only the mean of many is a prediction. A state's shares are as the DFT code divides it among the atoms, and another division would give other shares.", "zero_of_the_shifts": "The blank only adds HfO₂ to HfO₂, which should shift nothing, yet its vacuum step lies 0.26 ± 0.05 V from that of the stack with no layer, for an unknown cause. So the zero of these shifts is unsure by about that much, and those from the blank were mostly more negative than the measured ones.", "threshold_shift_of_all_cells_V": {"mean": -0.872, "standard_error": 0.071, "cells": 125, "mean_from_the_stack_with_no_layer": -0.607}, "r2SCAN": {"vacuum_step_hafnia_less_silica_eV": 1.039, "slab_gap_eV": 2.837, "highest_filled_state_shares": {"Si": 0.02, "O": 0.6, "Hf": 0.03, "Tl": 0.36, "Lu": 0.0}, "lowest_empty_state_shares": {"Si": 0.06, "O": 0.46, "Hf": 0.0, "Tl": 0.48, "Lu": 0.0}, "threshold_shift_V": -2.199, "largest_force_left_eV_per_angstrom": 0.331, "dopants": {"Lu": {"effective_coordination_number": 5.43, "oxygen_bond_angstrom": 2.221, "share_of_its_oxygens_on_Si": 0.44, "share_of_its_oxygens_on_Hf": 0.56}, "Tl": {"effective_coordination_number": 4.63, "oxygen_bond_angstrom": 2.742, "share_of_its_oxygens_on_Si": 0.68, "share_of_its_oxygens_on_Hf": 0.43}}, "Si_O_Si_bridges": 45, "oxygens_on_one_Si": 7, "O_O_bonds": 0}, "structure_from_the_learned_potentials": {"cell_angstrom": [10.5, 10.5, 30.0], "elements": "Si Si O O Si O Si O Si Si O O O O O O Si O O Si O O Si O O O O O Si O O O O Si O O Si Si O O Si O Si Si O O Si Si O O O O O O Si O O O O O O O Si O O Si O Si Si O O Si O O O O O O Hf O Hf O O O Hf O O O O O O O Hf O O Hf O O O Hf O Hf Hf Hf Hf O Hf O Hf Hf O Hf O O O O O Hf O O Hf Hf O O Hf Hf O O O O O O O O O Hf Hf O O O Hf O Hf Hf Tl Tl O Lu Lu O O Tl O Tl Tl Tl O O", "tags": "01010000111000011101111001001111111001100001110001010110001110011110111022211112211121111122122211112122122121122121211221212111121112221121111211111111111111", "positions_angstrom": [[4.026, 0.804, 6.437], [7.982, 4.681, 11.496], [7.85, 9.579, 5.591], [7.883, 5.898, 10.31], [6.425, 9.243, 6.349], [7.815, 1.216, 8.805], [9.622, 6.257, 6.266], [5.628, 2.714, 9.085], [1.729, 7.988, 9.982], [2.655, 2.452, 11.171], [9.435, 4.387, 12.204], [0.784, 2.546, 5.746], [5.471, 4.987, 5.798], [0.204, 5.222, 5.566], [9.85, 6.064, 7.885], [1.559, 6.627, 8.986], [6.92, 2.11, 9.902], [2.027, 1.565, 9.965], [6.724, 6.075, 7.858], [6.512, 6.271, 9.508], [1.411, 3.07, 11.973], [9.899, 10.016, 12.204], [0.502, 4.468, 11.784], [9.876, 7.841, 5.92], [8.093, 5.905, 5.757], [3.122, 7.686, 10.78], [2.8, 4.302, 5.686], [1.184, 4.244, 7.759], [8.901, 9.466, 13.474], [6.695, 0.491, 15.971], [0.256, 4.562, 10.145], [3.445, 3.644, 10.394], [9.902, 8.952, 14.652], [4.654, 3.955, 9.381], [5.442, 5.164, 10.034], [3.598, 0.368, 7.971], [8.024, 10.09, 8.715], [9.458, 8.811, 11.221], [5.721, 7.644, 9.927], [4.524, 2.376, 6.281], [1.084, 0.961, 6.05], [5.212, 10.276, 5.965], [9.383, 9.387, 6.161], [9.531, 8.254, 16.105], [5.593, 0.483, 13.502], [3.748, 1.585, 11.995], [1.238, 4.073, 6.147], [2.177, 0.593, 8.76], [4.113, 4.438, 7.938], [7.257, 9.004, 14.185], [6.049, 7.687, 5.95], [1.969, 9.446, 9.242], [2.629, 0.649, 5.569], [8.398, 9.334, 10.086], [6.882, 0.08, 14.466], [6.734, 9.429, 7.951], [9.28, 9.691, 7.766], [1.032, 0.646, 7.637], [7.714, 3.316, 10.592], [1.265, 5.612, 12.546], [8.603, 8.056, 12.413], [10.432, 10.447, 5.468], [4.257, 4.004, 6.381], [6.292, 1.181, 11.062], [7.033, 5.106, 12.692], [4.694, 8.091, 11.178], [8.312, 0.543, 13.802], [0.467, 5.274, 8.779], [5.079, 0.606, 11.969], [8.969, 9.478, 17.018], [4.65, 9.721, 11.268], [6.55, 6.152, 6.264], [5.429, 9.845, 23.72], [7.895, 8.426, 22.377], [2.879, 9.968, 23.833], [2.804, 6.187, 16.418], [0.802, 3.056, 20.245], [0.068, 1.222, 21.824], [9.918, 1.342, 19.674], [10.402, 9.996, 23.876], [9.731, 1.422, 23.523], [2.853, 8.418, 18.213], [0.075, 8.208, 21.773], [10.434, 6.913, 19.254], [9.498, 4.759, 23.39], [8.419, 7.065, 15.849], [5.178, 7.475, 12.561], [8.293, 6.478, 20.753], [6.239, 4.326, 17.16], [0.136, 5.036, 21.712], [2.99, 6.626, 23.761], [7.919, 4.574, 22.206], [4.862, 1.525, 19.827], [0.494, 3.085, 23.67], [8.364, 6.451, 23.851], [6.65, 10.03, 22.15], [5.413, 8.21, 21.565], [1.05, 10.137, 20.185], [5.258, 5.241, 21.712], [1.687, 6.675, 18.032], [5.458, 1.369, 21.914], [5.026, 8.531, 19.402], [4.134, 8.308, 23.272], [1.824, 3.081, 22.144], [7.311, 10.263, 18.011], [2.646, 8.335, 21.857], [1.535, 10.031, 22.227], [8.404, 4.984, 18.342], [4.186, 1.122, 23.524], [7.277, 3.191, 18.501], [0.415, 7.644, 16.698], [9.556, 8.101, 23.428], [0.304, 6.511, 23.732], [5.22, 6.496, 18.968], [2.724, 4.873, 21.916], [8.795, 3.054, 20.022], [5.711, 1.812, 24.532], [4.203, 5.002, 19.96], [6.1, 1.482, 18.293], [8.581, 3.031, 24.232], [6.86, 6.4, 22.334], [9.849, 4.851, 19.721], [7.969, 0.941, 22.802], [0.869, 1.345, 18.19], [4.253, 5.009, 23.426], [4.44, 4.936, 16.359], [5.515, 9.249, 17.664], [8.837, 10.172, 19.885], [0.807, 4.664, 18.214], [3.41, 3.086, 23.595], [6.271, 10.208, 20.117], [2.541, 6.238, 19.904], [3.384, 1.455, 18.291], [5.482, 6.838, 23.708], [2.664, 1.217, 22.003], [1.617, 6.535, 22.163], [2.062, 3.039, 18.677], [5.828, 3.436, 19.868], [5.942, 4.364, 24.212], [3.336, 3.041, 20.325], [2.299, 10.261, 18.714], [8.595, 1.562, 18.011], [9.08, 8.117, 20.03], [6.771, 2.879, 23.292], [0.473, 5.367, 14.995], [9.916, 1.401, 15.866], [3.572, 4.29, 18.108], [6.835, 6.885, 13.84], [7.062, 6.418, 17.449], [0.263, 8.031, 10.664], [3.794, 10.137, 20.011], [3.987, 1.365, 15.672], [5.648, 6.448, 15.593], [3.039, 7.561, 7.109], [3.753, 5.174, 12.941], [3.862, 8.393, 15.595], [7.464, 8.156, 18.81], [3.923, 3.633, 15.084]]}, "structure_after_r2SCAN": {"cell_angstrom": [10.5, 10.5, 30.0], "elements": "Si Si O O Si O Si O Si Si O O O O O O Si O O Si O O Si O O O O O Si O O O O Si O O Si Si O O Si O Si Si O O Si Si O O O O O O Si O O O O O O O Si O O Si O Si Si O O Si O O O O O O Hf O Hf O O O Hf O O O O O O O Hf O O Hf O O O Hf O Hf Hf Hf Hf O Hf O Hf Hf O Hf O O O O O Hf O O Hf Hf O O Hf Hf O O O O O O O O O Hf Hf O O O Hf O Hf Hf Tl Tl O Lu Lu O O Tl O Tl Tl Tl O O", "tags": "01010000111000011101111001001111111001100001110001010110001110011110111022211112211121111122122211112122122121122121211221212111121112221121111211111111111111", "positions_angstrom": [[4.026, 0.804, 6.437], [7.94, 4.695, 11.543], [7.85, 9.579, 5.591], [7.849, 5.902, 10.337], [6.425, 9.243, 6.349], [7.815, 1.216, 8.805], [9.622, 6.257, 6.266], [5.628, 2.714, 9.085], [1.642, 8.014, 10.027], [2.57, 2.492, 11.101], [9.409, 4.414, 12.209], [0.784, 2.546, 5.746], [5.471, 4.987, 5.798], [0.204, 5.222, 5.566], [9.85, 6.064, 7.885], [1.46, 6.63, 9.09], [6.915, 2.107, 9.91], [1.927, 1.623, 9.898], [6.724, 6.075, 7.858], [6.5, 6.255, 9.513], [1.356, 3.095, 11.953], [9.652, 10.122, 12.273], [0.456, 4.491, 11.714], [9.876, 7.841, 5.92], [8.093, 5.905, 5.757], [3.096, 7.684, 10.703], [2.8, 4.302, 5.686], [1.184, 4.244, 7.759], [8.64, 9.522, 13.505], [6.153, 0.444, 15.926], [0.16, 4.478, 10.085], [3.369, 3.657, 10.302], [9.579, 8.934, 14.697], [4.638, 3.944, 9.377], [5.424, 5.156, 10.026], [3.598, 0.368, 7.971], [8.024, 10.09, 8.715], [9.356, 8.868, 11.292], [5.646, 7.626, 9.849], [4.524, 2.376, 6.281], [1.084, 0.961, 6.05], [5.212, 10.276, 5.965], [9.383, 9.387, 6.161], [8.976, 8.427, 16.158], [5.36, 0.522, 13.426], [3.672, 1.594, 11.852], [1.238, 4.073, 6.147], [2.177, 0.593, 8.76], [4.113, 4.438, 7.938], [6.977, 9.049, 14.056], [6.049, 7.687, 5.95], [1.945, 9.473, 9.285], [2.629, 0.649, 5.569], [8.352, 9.329, 10.082], [6.569, 0.093, 14.449], [6.734, 9.429, 7.951], [9.28, 9.691, 7.766], [1.032, 0.646, 7.637], [7.669, 3.324, 10.631], [1.245, 5.705, 12.32], [8.483, 8.076, 12.422], [10.432, 10.447, 5.468], [4.257, 4.004, 6.381], [6.261, 1.158, 11.035], [6.995, 5.128, 12.741], [4.641, 8.103, 11.131], [8.039, 0.59, 13.91], [0.467, 5.274, 8.779], [4.983, 0.614, 11.871], [8.38, 9.776, 16.826], [4.595, 9.731, 11.142], [6.55, 6.152, 6.264], [4.528, 9.997, 23.713], [6.994, 8.578, 22.371], [1.978, 10.121, 23.826], [2.219, 6.498, 16.45], [0.048, 3.209, 20.17], [-0.826, 1.388, 21.804], [9.166, 1.45, 19.64], [9.501, 10.148, 23.869], [8.83, 1.574, 23.516], [2.188, 8.588, 18.288], [-0.793, 8.401, 21.795], [9.835, 6.926, 19.501], [8.597, 4.911, 23.384], [7.89, 7.213, 15.838], [5.113, 7.489, 12.497], [7.344, 6.71, 20.716], [5.545, 4.387, 17.096], [-0.747, 5.138, 21.709], [2.09, 6.778, 23.754], [7.018, 4.726, 22.2], [4.127, 1.629, 19.779], [-0.406, 3.237, 23.663], [7.463, 6.604, 23.844], [5.75, 10.182, 22.143], [4.488, 8.33, 21.545], [0.216, 10.292, 20.148], [4.4, 5.328, 21.711], [1.044, 6.769, 18.099], [4.558, 1.522, 21.908], [4.092, 8.643, 19.426], [3.233, 8.46, 23.265], [0.923, 3.233, 22.137], [6.696, 10.316, 17.98], [1.746, 8.487, 21.85], [0.634, 10.184, 22.22], [7.745, 5.054, 18.306], [3.285, 1.274, 23.517], [6.581, 3.277, 18.464], [-0.245, 7.879, 16.985], [8.655, 8.253, 23.421], [-0.597, 6.664, 23.725], [4.632, 6.622, 18.899], [1.823, 5.025, 21.91], [8.035, 3.144, 20.02], [4.811, 1.964, 24.525], [3.609, 5.104, 19.852], [5.41, 1.538, 18.252], [7.68, 3.184, 24.225], [5.959, 6.552, 22.327], [9.186, 4.892, 19.679], [7.069, 1.094, 22.796], [0.148, 1.498, 18.161], [3.352, 5.161, 23.419], [3.79, 5.165, 16.328], [4.855, 9.273, 17.728], [8.055, 10.288, 19.79], [0.158, 4.812, 18.168], [2.509, 3.238, 23.588], [5.456, 10.257, 20.108], [2.035, 6.408, 19.855], [2.671, 1.561, 18.22], [4.582, 6.99, 23.701], [1.763, 1.369, 21.996], [0.716, 6.688, 22.156], [1.386, 3.168, 18.636], [5.116, 3.527, 19.81], [5.041, 4.517, 24.205], [2.611, 3.186, 20.264], [1.512, 10.417, 18.71], [7.9, 1.703, 17.955], [8.357, 8.202, 20.021], [5.87, 3.031, 23.286], [0.307, 5.83, 14.76], [9.288, 1.791, 15.898], [2.87, 4.421, 18.008], [6.611, 6.89, 13.948], [6.455, 6.514, 17.43], [0.225, 8.171, 10.774], [2.959, 10.341, 20.031], [3.777, 1.627, 15.794], [5.139, 6.571, 15.526], [3.632, 7.613, 7.786], [3.681, 5.112, 12.836], [3.468, 8.638, 15.671], [7.117, 8.257, 18.496], [3.164, 4.029, 14.971]]}, "run_times": ["melt and quench of 2 cells with the learned potential PET-MAD, 64 runs (158 atoms): 1,978 to 5,809 s each on 4 vCPUs (AMD EPYC, Intel Xeon).", "r²SCAN relaxation, 126 runs (158 atoms): 113 to 1,008 s each on 16 vCPUs (AMD EPYC, Intel Xeon).", "HSE06 single point, 3 runs (158 atoms): 393 to 486 s each on 16 vCPUs (AMD EPYC)."]}